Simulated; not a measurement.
{"formula": "Ti3NbS8", "space_group": "R-3m", "property": "plasma frequency and Fermi velocity", "method": {"name": "r²SCAN+rVV10", "program": "The DFT code and BoltzTraP2 26.3.1", "known_error": "In our tests on 28 metals, its plasma frequencies missed the measured ones by 13% in the median and were mostly too high, most of all in the magnets Fe and FeSn, at 1.7 and 2.6 times the measured."}, "notes": ["BoltzTraP2 interpolated the bands from 1720 irreducible k-points. The sums over the Fermi surface are at 300 K, without spin–orbit coupling. The plasma frequency is Drude's, unscreened. All electrons are taken to have one mean free path λ, which isn't calculated. Correlations that make electrons heavier are left out."], "values": {"plasma_frequency_eV": 2.62, "rms_fermi_velocity_1e5_m_per_s": 3.65, "resistivity_times_mean_free_path_1e-16_ohm_m2": 27.7, "lowest_plasma_frequency_eV": 1.33, "highest_plasma_frequency_eV": 3.07, "resistivity_times_mean_free_path_along_best_axis_1e-16_ohm_m2": 20.7, "resistivity_times_mean_free_path_along_worst_axis_1e-16_ohm_m2": 86.0}, "structure": {"cell": {"a": 6.799, "c": 17.836}, "sites": [["Ti", "9d", 0.5, 0, 0.5], ["Nb", "3b", 0, 0, 0.5], ["S", "6c", 0, 0, 0.246], ["S", "18h", 0.1648, 0.8352, 0.0855]], "relaxed_in": "r²SCAN+rVV10", "starting_structure": "a calculated one from the Alexandria database"}, "ground_state": {"method": "r²SCAN+rVV10", "program": "dft", "energy_above_hull_meV_per_atom": 22, "magnetic_order": "none"}, "notes_on_the_results": {"notes": ["The plasma frequency is 3.07 eV in the ab plane and 1.33 along c, with a root mean square of 2.62. On their own k-mesh, these sums have 0.39 states per eV and atom at the Fermi level.", "The resistivity times λ is 20.7 × 10⁻¹⁶ Ω m² in the ab plane and 86.0 along c, with a harmonic mean of 27.7.", "The remaining notes are on the crystal's structure and ground state.", "The crystal's relaxation began in space group C2/m with 12 atoms in the primitive cell, and ended within 0.03 Å of the higher symmetry of space group R-3m."]}, "run_times": {"this_property": ["r²SCAN+rVV10 single point with band energies, 8 runs (12 atoms, 192 k-points): from 11 s (bands at 95 k-points) to 29 s (bands at 860 k-points) on 16 vCPUs (AMD EPYC), summing to 2.9 min.", "BoltzTraP2, band interpolation and Boltzmann transport, 4 runs (12 atoms, 7 bands): from 2 s (95 irreducible k-points) to 10 s (1,720 irreducible k-points) on 4 vCPUs (Intel Xeon), summing to 18 s.", "Together these used 47 vCPU-minutes."]}}